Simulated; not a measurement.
{"formula": "LaYAlGe", "space_group": "Amm2", "property": "a calculation that gave no result", "of": {"calculation": "magnetocrystalline anisotropy", "settings": {"functional": "r2SCAN", "self-consistent": false}}, "method": {"name": "magnetocrystalline anisotropy, for the crystal as relaxed in r²SCAN", "program": "dft"}, "caution": "The crystal's structure or ground state is in some doubt; see the notes after the results.", "structure": {"cell": {"a": 4.103, "b": 4.487, "c": 11.313}, "sites": [["La", "2a", 0, 0, 0], ["Y", "2b", 0.5, 0, 0.2817], ["Al", "2b", 0.5, 0, 0.5783], ["Ge", "2a", 0, 0, 0.7199]], "relaxed_in": "r²SCAN", "starting_structure": "a calculated one from the Alexandria database"}, "ground_state": {"method": "r²SCAN", "program": "dft", "energy_above_hull_meV_per_atom": 60, "magnetic_order": "ferromagnetic", "kind_of_order_is_decided_in_this_method": false}, "notes_on_the_results": {"notes": ["The anisotropy is not settled, since the spins' response to spin–orbit coupling could not be solved.", "The remaining notes are on the crystal's structure and ground state.", "The magnetic order is undecided, since a rougher run with opposed spins, which are slight within the atomic spheres, ended near or below parallel spins and wasn't followed up. DFT often gives a metal weak moments that the real one lacks, so this one's may not be real."]}, "run_times": {"this_calculation": ["r²SCAN single point with force-theorem magnetic anisotropy, stopped by an error (4 atoms, 540 k-points, spin-polarised): 39 s on 16 vCPUs (Intel Xeon)."]}}